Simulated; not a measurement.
{"formula": "AlZr4N2S", "space_group": "P-6m2", "property": "relaxed structure and formation energy", "method": {"name": "r²SCAN", "program": "dft", "known_error": "On compounds other than oxides and halides in our tests, it missed measured formation enthalpies by 0.06 eV per atom and volumes by 1.6% on average. Its competing phases and elements may have used any of our builds. Put on one zero, their energies agreed within 0.13 meV per atom in nine of ten, but about one magnetic run in fifty ended in another state."}, "notes": ["A learned potential took the relaxation's first steps, and DFT finished it. No distortion of lower symmetry was looked for, except any that an order of spins or orbitals brings, so the crystal may be unstable against one.", "The hull is built from a list of measured and predicted phases of these elements, in the same method. Most of those were relaxed by a learned potential and then loosely by DFT, which in a few left the potential's cell as it was.", "In our tests the cohesive energies of 22 transition metals missed by 0.4 eV per atom on average, and a compound carries its elements' errors in proportion.", "The states at the Fermi level are averaged over about 0.1 eV.", "A label such as Zr1 counts that element's sites, in the structure's order.", "Our list of phases has no other structure of this formula, so none was compared."], "structure": {"cell": {"a": 3.313, "c": 13.204}, "sites": [["Al", "1a", 0, 0, 0], ["Zr", "2g", 0, 0, 0.3615], ["Zr", "2h", "1/3", "2/3", 0.1741], ["N", "2i", "2/3", "1/3", 0.266], ["S", "1d", "1/3", "2/3", 0.5]], "relaxed_in": "r²SCAN", "before_relaxation": {"source": "a calculated one from the Open Quantum Materials Database", "space_group": "P-6m2", "cell": {"a": 3.317, "c": 13.212}, "sites": [["Al", "1a", 0, 0, 0], ["Zr", "2g", 0, 0, 0.3613], ["Zr", "2h", "1/3", "2/3", 0.1726], ["N", "2i", "2/3", "1/3", 0.2643], ["S", "1d", "1/3", "2/3", 0.5]]}}, "values": {"formation_energy_eV_per_atom": -1.502, "energy_above_hull_meV_per_atom": 81, "cohesive_energy_eV_per_atom": 6.36, "band_gap_eV": 0.0, "states_at_fermi_level_per_eV_per_atom": 0.34, "unenhanced_sommerfeld_coefficient_mJ_per_K2_per_mol_of_atoms": 0.8, "density_g_per_cm3": 5.98, "volume_Å3_per_atom": 15.69, "magnetic_order": "none", "dimensions_of_bonding": 3, "is_polar": false, "nearest_neighbours_Å": {"Zr–N": 2.27, "Zr–S": 2.65, "Al–Zr": 2.99}, "neighbours": {"Al": "6 Zr at 2.99 Å and 6 Al at 3.31 Å [anticuboctahedron]", "Zr1": "3 N at 2.29 Å, 3 S at 2.65 Å and 10 Zr (3 at 3.13, 6 at 3.31 and 1 at 3.66 Å) [ZrN₃S₃ octahedron, angles 78 to 95°]", "Zr2": "3 N at 2.27 Å, 3 Al at 2.99 Å and 9 Zr (3 at 3.13 and 6 at 3.31 Å)", "N": "6 Zr (3 at 2.27 and 3 at 2.29 Å)", "S": "6 Zr at 2.65 Å"}, "lowest_mixture_of_other_formulas": [{"formula": "ZrN", "space_group": "P6_3/mmc", "share_of_atoms": 0.417, "formation_energy_eV_per_atom": -1.953, "structure_is_from": "our own calculations"}, {"formula": "ZrS", "space_group": "P-6m2", "share_of_atoms": 0.25, "formation_energy_eV_per_atom": -1.859, "structure_is_by_analogy": true}, {"formula": "Zr3AlN", "space_group": "Cmcm", "share_of_atoms": 0.208, "formation_energy_eV_per_atom": -1.095, "structure_is_from": "the Materials Project"}, {"formula": "ZrAl2", "space_group": "P6_3/mmc", "share_of_atoms": 0.125, "formation_energy_eV_per_atom": -0.607, "structure_is_from": "the Materials Project"}], "energy_above_that_mixture_meV_per_atom": 81}, "notes_on_the_results": {"notes": ["Through its 3 N and 3 S, Zr1 shares a face with 1 Zr, edges with 9 Zr, and corners with 9 Zr (Zr–N/S–Zr 138 to 179°). Through its 3 N, Zr2 shares edges with 3 Zr, and corners with 9 Zr (Zr–N–Zr 94 to 179°). That count leaves out Al.", "The formation energy is relative to fcc Al, ω-Zr (lower in r²SCAN than its usual form), N₂ molecules and orthorhombic S₈.", "The ZrN in the mixture lies 16 meV per atom below a measured form, which is in space group Fm-3m (COD 1538058).", "No lower state came from starting with parallel spins."]}, "run_times": {"relaxation_and_ground_state": ["The learned potential PET-MAD, first guess at the structure, which DFT may not use (8 atoms): 19 s on 4 vCPUs (AMD EPYC).", "r²SCAN single point, 5 runs (8 atoms): from 9 s (363 k-points, light settings) to 19 s (900 k-points) on 4 vCPUs (AMD EPYC), summing to 65 s.", "r²SCAN relaxation (8 atoms, 363 k-points, 6 steps): 20 s on 4 vCPUs (AMD EPYC).", "r²SCAN relaxation (8 atoms, 900 k-points, 4 steps): 11 s on 16 vCPUs (AMD EPYC).", "r²SCAN single point with band energies (8 atoms, 432 k-points, bands at 150 k-points): 17 s on 4 vCPUs (AMD EPYC).", "Together these used 11 vCPU-minutes."]}}